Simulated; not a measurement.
{"title": "Ir dissolved in Hf", "series": ["Guests in Hf, between the sites", "Guests in Hf, on the host's site", "Ir in elemental metals, between the sites", "Ir in elemental metals, on the host's site"], "method": "Plane-wave PAW DFT in our DFT code, in a neutral periodic cell of the ideal crystal, of fixed size, at 0 K, with no zero-point energy or spin–orbit coupling. The learned potential PET-MAD-S 1.6 proposed starting structures, and gives none of the values. r²SCAN relaxed them with quicker settings: a 2×2×2 k-mesh, a smearing of 0.2 eV, coarser grids, larger cores for a host's late metals, and plane waves that fade out around 390 eV. r²SCAN's energies are single points at those structures, on a 5×5×5 mesh (interpolated from a coarser one) with that cutoff at 570 eV and a search for lower electronic and magnetic states, and are extrapolated from a smearing of 0.1 eV to none. PBEsol, RPBE and optB86b-vdW gave single points on the coarse mesh, with spin only where r²SCAN has moments and with those structures stretched to each one's own lattice, and take r²SCAN's correction for the mesh.", "definitions": "A solution energy is that of putting one guest atom in the crystal, and is positive where that costs energy. The guest comes from face-centred cubic Ir. A removed host atom joins the host. A relaxation volume is by how much the defect would swell the crystal at a fixed shape (which the bulk modulus also assumes), from the cell's pressure. The strain energy is roughly what that swelling would take off the solution energy, and hasn't been taken off. A route's highest saddle includes the making of any vacancy, and so is its activation energy in equilibrium, along its easiest direction. Routes and sites that aren't listed aren't compared, and may be lower.", "known_errors": "These solution energies haven't been checked against measurements. Fast diffusers' activation energies in Ti and Zr were on average 24% off the measured ones. That misses our mark for the values. In metals, solutes' activation energies by vacancies were on average 6% off the measured ones, and their differences 74%. That misses our mark for the differences. In tests, a final mesh 1.6 times as dense moved 9 solution energies by 0.03 eV on average (0.9% of their size, and 0.06 eV at most). Cells of twice the size moved 15 solution energies by 0.05 eV on average (1.4% of their size, and 0.19 eV at most). VASP in our DFT code's place moved 9 solution energies by 0.01 eV on average (0.3% of their size, and 0.03 eV at most).", "doubts": ["Some of these results are doubtful; see the notes after them."], "host": {"name": "Hf", "structure": "hexagonal close-packed", "space_group": "P6_3/mmc (194)", "r²SCAN lattice constants, Å": [3.199, 3.199, 5.047], "r²SCAN bulk modulus, GPa": 110, "supercell": "96 sites, at least 12.79 Å from their images"}, "sites": {"on the Hf site": {"solution energy, eV": {"r²SCAN": -0.76, "PBEsol": -0.63, "RPBE": -0.69, "optB86b-vdW": -0.72}, "agreement": "r²SCAN, PBEsol, RPBE and optB86b-vdW put it from -0.76 to -0.63 eV, a spread of 17% of r²SCAN's value.", "in r²SCAN": {"guest's nearest atoms' distances, Å": {"Hf": [2.64, 2.64, 2.94, 2.94, 2.95, 2.95, 3.24, 3.25]}, "guest's moment, μB": 0.0, "relaxation volume, Å³": -8.1, "those distances in the perfect crystal, Å": {"Hf": [3.13, 3.13, 3.13, 3.13, 3.13, 3.13, 3.2, 3.2, 3.2, 3.2, 3.2, 3.2]}, "guest's distance from the site, Å": 0.71, "largest move of a host atom, Å": 0.14, "strain energy of the fixed cell, eV": 0.01, "atoms around the guest (x y z from it, Å)": "Hf -1.58 -2.12 0.01; Hf 1.58 -2.12 0.01; Hf -1.57 -0.17 -2.47; Hf 1.58 -0.18 -2.48; Hf -1.57 -0.17 2.49; Hf 1.58 -0.18 2.49; Hf 3.15 0.76 0.01; Hf -3.16 0.76 0.01; Hf 0.00 2.46 -2.41; Hf 0.00 2.47 2.43"}}, "added, as an interstitial": {"solution energy, eV": {"r²SCAN": 0.96, "PBEsol": 1.18, "RPBE": 0.97, "optB86b-vdW": 1.1}, "agreement": "r²SCAN, PBEsol, RPBE and optB86b-vdW put it from 0.96 to 1.18 eV, a spread of 23% of r²SCAN's value.", "in r²SCAN": {"form": "The guest lies off the sites, 1.94 Å from the nearest.", "guest's nearest atoms' distances, Å": {"Hf": [2.49, 2.49, 2.54, 2.54, 2.65, 2.66]}, "guest's moment, μB": 0.0, "relaxation volume, Å³": 24.1, "atoms around the guest (x y z from it, Å)": "Hf 0.35 -1.78 1.71; Hf -1.72 -0.57 -1.72; Hf 1.98 -0.50 -1.52; Hf -1.44 1.47 1.50; Hf 1.83 1.35 1.36; Hf 0.25 2.26 -1.37; Hf 0.18 -3.13 -1.12; Hf -2.81 -1.41 1.11", "strain energy of the fixed cell, eV": 0.09}}}, "compared": {"lowest of these sites": {"r²SCAN": "Hf site", "PBEsol": "Hf site", "RPBE": "Hf site", "optB86b-vdW": "Hf site"}, "each route's highest saddle over the guest on its lowest site, eV": {"as an interstitial": {"r²SCAN": 1.88, "PBEsol": 2.02, "RPBE": 1.91, "optB86b-vdW": 2.04}, "by vacancies": {"r²SCAN": 3.31, "PBEsol": 3.15, "RPBE": 2.93, "optB86b-vdW": 3.08}}, "lowest of these routes": {"r²SCAN": "as an interstitial", "PBEsol": "as an interstitial", "RPBE": "as an interstitial", "optB86b-vdW": "as an interstitial"}}, "notes_on_the_results": {"doubts": ["The route as an interstitial has doubts, which its own record lists."]}, "run_times": ["r²SCAN relaxation of the perfect supercell, in our DFT code (96 atoms): 105 s on 16 vCPUs (AMD EPYC).", "r²SCAN single points at the full cutoff, on the fine mesh with a search for lower electronic states, and on the coarse mesh, in our DFT code, 8 runs (96 to 97 atoms): 66 to 80 s each on one H100.", "single points in PBEsol, RPBE, optB86b-vdW, in our DFT code, 3 runs (96 to 97 atoms): 16 to 65 s each on one H100.", "relaxations of a reference crystal or molecule in each functional, in our DFT code, 4 runs (1 to 2 atoms): 8 to 38 s each on 8 vCPUs (AMD EPYC).", "a search for single sites' forms with the learned potential PET-MAD-S 1.6, which only proposes structures (96 atoms): 85 s on 4 vCPUs (AMD EPYC).", "r²SCAN relaxations of one site, in our DFT code (96 atoms): 1,234 s on 8 vCPUs (AMD EPYC 9755).", "a search for forms and paths with the learned potential PET-MAD-S 1.6, which only proposes structures (97 atoms): 364 s on 8 vCPUs (Intel Xeon).", "a stretch of the search for the lowest path, which is many r²SCAN relaxations and elastic bands, in our DFT code (97 atoms): 1,977 s on one H100."]}